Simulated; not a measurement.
{"formula": "Y2AlCrO6", "space_group": "P2_1/c", "property": "surface energy and band edges", "of": {"face": "(0 1 0)", "termination": "2 O, with Y at 0.76 Å beneath it as cut"}, "method": {"name": "r²SCAN+U (U = 1 eV on Cr) on a slab, with HSE06 for the band edges that are marked so", "program": "dft", "known_error": "Magnets with a gap are untested, and on ten faces of other crystals ionisation energies were on average 0.8 eV too low in r²SCAN and 0.4 eV off in HSE06, and up to 1.7 and 1.1 too low. No slab in those tests had a U."}, "notes": ["The slab was started in the crystal's magnetic order, and no other was tried at the face.", "The band edges are the crystal's own, and leave out the face's states in the gap.", "The moments are sizes, for each element's outermost atoms, however deep those lie. Each is within a sphere whose radius is about 0.4 of its atom's shortest bond, so a change in that bond at the face changes the value by that alone.", "The cut breaks 15.4 Y–O (2.30 to 2.47 Å), 5.1 Al–O (1.93 Å) and 5.1 Cr–O (2.00 Å) bonds per nm², for the two new faces together.", "With a U, the d or f electrons at a face may have several states, and no other was sought.", "The slab is bare and stoichiometric. A learned potential (PET-OMat) chose its cut and starting positions, from which r²SCAN+U relaxed it, with its middle held. A reconstruction may have been missed.", "The remaining notes are on the crystal's structure and ground state.", "In our tests on oxides, the gap in r²SCAN with a U missed measured ones by 0.5 eV on average, and was about as often too wide as too narrow.", "r²SCAN+U can choose the wrong magnetic order, or give one to a crystal that really has none."], "caution": "The crystal's structure or ground state is in some doubt; see the notes after the results.", "structure": {"cell": {"a": 5.217, "b": 5.436, "c": 9.102, "beta": 124.91}, "sites": [["Y", "4e", 0.265, 0.0611, 0.75], ["Al", "2a", 0, 0, 0], ["Cr", "2d", 0.5, 0, 0.5], ["O", "4e", 0.1481, 0.0293, 0.2442], ["O", "4e", 0.2447, 0.7068, 0.051], ["O", "4e", 0.3443, 0.1963, 0.049]], "relaxed_in": "r²SCAN+U (U = 1 eV on Cr)", "starting_structure": "a calculated one from the Open Quantum Materials Database", "slab": {"atoms": 120, "thickness_A": 16.3, "surface_cell": {"a": 5.22, "b": 14.93, "gamma": 90.1}}}, "values": {"surface_energy_J_per_m2": 1.72, "ionisation_energy_eV": 5.79, "electron_affinity_eV": 2.13, "ionisation_energy_hse06_eV": 6.67, "electron_affinity_hse06_eV": 1.56, "gap_at_face_eV": 2.25, "filled_surface_states_above_valence_top_eV": 0.3, "empty_surface_states_below_conduction_bottom_eV": 1.1, "tensile_surface_stress_averaged_over_directions_N_per_m": 1.0, "outer_atoms_move_out_from_slab_middle_A": {"O": -0.21}, "moment_within_spheres_of_topmost_atoms_μB": {"Cr": 2.32}, "their_moment_within_spheres_in_the_crystal_μB": {"Cr": 2.4}}, "ground_state": {"method": "r²SCAN+U", "program": "dft", "energy_above_hull_meV_per_atom": 3, "magnetic_order": "antiferromagnetic", "kind_of_order_is_decided_in_this_method": false}, "notes_on_the_results": {"notes": ["The remaining notes are on the crystal's structure and ground state.", "The magnetic order is undecided, since the lowest states are too close to rank with confidence.", "The gap depends on the order: in r²SCAN+U and on the same k-points, another state, with a net moment of 3.0 μB per formula unit, has a gap that is 0.23 eV narrower."]}, "run_times": {"this_property": ["The learned potential PET-OMat, first guess at the structure, which DFT may not use (40 atoms): 11 s on 4 vCPUs (AMD EPYC).", "The learned potential PET-OMat, screening and relaxations of candidate slabs, 5 runs: from 1.7 min (at most 96 atoms, 1 face) to 14 min (at most 200 atoms, 10 faces) on 16 vCPUs (AMD EPYC), summing to 23 min.", "r²SCAN+U relaxation in a fixed cell, 6 runs (spin-polarised, cell with vacuum): from 67 s (80 atoms, 4 k-points, 5 steps) to 5.6 min (240 atoms, 4 k-points, 4 steps) on 16 vCPUs (AMD EPYC), summing to 19 min.", "r²SCAN+U single point, 16 runs (spin-polarised): from 23 s (40 atoms, 40 k-points) to 5.5 min (120 atoms, 8 k-points, cell with vacuum) on 16 vCPUs (AMD EPYC), summing to 33 min.", "r²SCAN+U single point, 2 runs (120 atoms, 55 k-points, spin-polarised, cell with vacuum): 15 to 19 min each on 32 vCPUs (AMD EPYC).", "r²SCAN+U single point with band energies, 5 runs (spin-polarised): from 13 s (40 atoms, 12 k-points, bands at 1 k-point) to 12 min (240 atoms, 4 k-points, bands at 14 k-points, cell with vacuum) on 16 vCPUs (AMD EPYC), summing to 23 min.", "HSE06 single point with band energies (40 atoms, 12 k-points, bands at 2 k-points, spin-polarised): 68 s on 16 vCPUs (AMD EPYC).", "HSE06 single point, 3 runs (spin-polarised, cell with vacuum): from 3.2 min (80 atoms, 4 k-points) to 11 min (160 atoms, 2 k-points) on 16 vCPUs (AMD EPYC), summing to 19 min.", "Together these used 49 vCPU-hours.", "These runs were for 5 cuts of its faces together."]}}